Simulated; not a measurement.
{"formula": "Ta2CTe2", "space_group": "P-3m1", "property": "optical response and colour of a metal", "method": {"name": "r²SCAN+rVV10", "program": "dft", "known_error": "In our tests on 21 metals, its reflectance near 633 nm missed the measured one by 4 percentage points in the median, but by 19 to 28 in copper, TiN and AuAl₂, and in an earlier test by 38 in VN."}, "notes": ["The spectrum is that of independent particles, without local fields or spin–orbit coupling. The free electrons' damping isn't calculated, but taken as 0.1 eV. The transitions between bands are smeared by 0.1 eV, and their lifetimes, which would smooth peaks and dips, are left out.", "A reflectance is a flat surface's at normal incidence, and the colour is that of its mirror reflection in daylight. They and ε are means over polarisations. The film is free-standing and has that mean ε, and the sunlight is AM1.5G. The sphere is far smaller than the wavelength, and a value for a range is a mean over photon energy. The dip is the lowest clear local minimum from 390 to 750 nm, and its place is only rough.", "Local fields would change ε most for light polarised perpendicular to its layers.", "The lowest plasmon is taken as the first energy at which ε₁ rises through zero with an ε₂ under 2, or under 5 if that zero is sharp. The strongest peak of energy loss can lie far higher. Over 8 eV ε₁ often grazes zero, so the plasmon can be many eV wide, and another zero could have counted. Its energy hasn't been tested against measurement."], "structure": {"cell": {"a": 3.419, "c": 9.741}, "sites": [["Ta", "2d", "1/3", "2/3", 0.1127], ["C", "1a", 0, 0, 0], ["Te", "2d", "1/3", "2/3", 0.6815]], "relaxed_in": "r²SCAN+rVV10", "starting_structure": "a calculated one from the Open Quantum Materials Database"}, "values": {"unscreened_plasma_energy_of_free_electrons_eV": 2.64, "least_unscreened_plasma_energy_over_polarisations_eV": 1.02, "polarisation_of_plasmon_and_onset": "across c", "lowest_plasmon_eV": 20.26, "interband_onset_eV": null, "reflectance_percent": {"450 nm": 45, "550 nm": 35, "633 nm": 48, "650 nm": 50}, "permittivity_at_633_nm": {"ε1": 4.6, "ε2": 11}, "dip_in_reflectance": {"wavelength_nm": 560, "reflectance_percent": 35}, "interband_ε2": {"0.5 eV": 36, "0.75 eV": 28, "1 eV": 22, "1.25 eV": 18, "1.5 eV": 22, "2 eV": 10, "3 eV": 14, "5 eV": 9.7}, "colour_CIELAB": {"L*": 68, "a*": 8, "b*": -7, "C*": 11}, "sunlight_absorbed_by_an_opaque_piece_percent": 52, "daylight_through_a_10_nm_film_percent": 39, "width_of_hyperbolic_range_eV": 0.0, "absorption_of_a_small_sphere_in_water_um2_per_um3": {"400 to 700 nm": 12, "700 to 1350 nm": 4.4}, "mean_interband_ε2_from_800_to_2500_nm": 24}, "ground_state": {"method": "r²SCAN+rVV10", "program": "dft", "energy_above_hull_meV_per_atom": 0, "magnetic_order": "none"}, "notes_on_the_results": {"notes": ["The free electrons' plasma energy is 2.64 eV (3.2 across c and 1.0 along c). The plasmon is given for light polarised across c, where the crystal conducts best. That polarisation's ε₁ first rises through zero at 0.74 eV, but with an ε₂ of 41 that is too damped to count as a plasmon. The lowest zero that is sharp, or has little loss, is the plasmon at 20.26 eV.", "Up to 8 eV, the mean ε₂ of the transitions between bands has local peaks of 16 at 2.8 eV, 18 at 3.7 eV and 10 at 7.2 eV. For light polarised across c, the ε₂ of the transitions between bands is already over 1 at 0.3 eV, the lowest energy that is looked at, so no onset is given. A clear window, in which it stays under 1 just above the plasmon, is looked for only where the plasmon lies under 5 eV.", "At 633 nm, by axis, ε is −2.7 + 10i across c and 19 + 13i along c. Depending on the polarisation, it reflects 49% across c and 45% along c, a contrast of 4 points.", "Between 0.5 and 5 eV, a small sphere of it in water absorbs with its most prominent peak at 2.04 eV, where its cross-section for each volume is 17 μm² per μm³ and ε is −0.39 + 8.5i for the polarisation that absorbs most. By 5 eV that cross-section has risen further, to 45. The sphere's plasmon needs ε₁ near −3.5 and a small ε₂.", "From 3.69 eV to 4.32 eV, ε₁ is negative for one polarisation and positive for another, and that is the widest of several such stretches. But to count as hyperbolic it has to be larger in size than ε₂ in both, and no such range is 0.05 eV wide. Within that stretch it comes nearest at 4.04 eV, where ε is 3.3 + 13i across c and −3.2 + 14i along c."]}, "run_times": {"this_property": ["r²SCAN+rVV10 single point with independent-particle optics (5 atoms, 845 k-points, 40 empty bands): 46 min on 4 vCPUs (AMD EPYC)."]}}